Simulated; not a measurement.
{"formula": "MgRh2Ge", "space_group": "P4/mmm", "property": "orbital make-up of the electronic states", "method": {"name": "r²SCAN, with Löwdin's projections of the states", "program": "our DFT code", "known_error": "In our tests on 61 crystals, our DFT code and VASP agreed within 0.05 eV on a centre and 1 point on a share nine times in ten, but another choice of orbitals often changes a share by 10 to 60% of itself, and typically moves a centre by 0.1 eV, or by 0.3 for an early metal's d and 0.7 for a metal's p."}, "notes": ["Our DFT code projects the states on free atoms' orbitals, made orthogonal by Löwdin's method, and our own script averages over energy, so counts and shares are approximate.", "A shell's centre is the mean energy of the middle 80% of its filled states, over all its element's atoms, and its marks are the means around their 10% and 90% points. Its count includes its share of the bonds, so a formally empty shell has one too.", "Energies are from the Fermi level, and states are counted down to −12 eV, or −17 for Ge 4s and Ge 4p. A shell may have gaps between its marks, so its centre is a mean and needn't be a level. Weight in a distant band can pull a mark far out, and the centre too.", "Densities of states are of both spins, and are converged to about 5%, except beside narrow peaks and in dips. Those at the Fermi level are averaged over about 0.1 eV, so beside a steep edge they take in its tail.", "The rest of the states lies in shells that aren't named, such as most elements' outer s, or in no orbital, as between the atoms. Most metals' empty p shells aren't projected on, so their neighbours' counts and shares take in part of that weight."], "structure": {"cell": {"a": 4.215, "c": 3.132}, "sites": [["Mg", "1a", 0, 0, 0], ["Rh", "2e", 0, 0.5, 0.5], ["Ge", "1c", 0.5, 0.5, 0]], "relaxed_in": "r²SCAN", "starting_structure": "a calculated one from the Open Quantum Materials Database"}, "values": {"filled_shells": {"Rh 4d": {"electrons_per_atom": 8.6, "centre_eV": -2.9, "lower_mark_eV": -5.1, "upper_mark_eV": -1.4}, "Ge 4s": {"electrons_per_atom": 1.4, "centre_eV": -10.02, "lower_mark_eV": -11.3, "upper_mark_eV": -5.8}, "Ge 4p": {"electrons_per_atom": 2.9, "centre_eV": -4.64, "lower_mark_eV": -6.7, "upper_mark_eV": -1.6}}, "states_at_the_fermi_level_per_eV_per_atom": 0.41, "mean_states_per_eV_per_atom_in_ranges_from_the_fermi_level": {"−1.5 to 0 eV": 0.42, "−0.3 to 0 eV": 0.34, "0 to 0.3 eV": 0.28, "0 to 1.5 eV": 0.41}, "shares_at_the_fermi_level_percent": {"Rh 4d": 69, "Ge 4p": 17, "Ge 4s": 4, "the rest": 10}, "states_at_the_fermi_level_per_eV_per_atom_of_its_element": {"Rh 4d": 0.56, "Ge 4s": 0.057, "Ge 4p": 0.28}}, "ground_state": {"method": "r²SCAN", "program": "our DFT code", "energy_above_hull_meV_per_atom": 21, "magnetic_order": "none"}, "notes_on_the_results": {"notes": ["Within 1.5 eV of the Fermi level the density of states, per eV and atom and averaged over about 0.1 eV, is highest (1.09) at the lower end of that range. Within 1.5 eV of the Fermi level it is lowest (0.22) at −0.40 eV.", "The remaining notes are on the crystal's structure and ground state.", "The crystal lies 21 meV per atom above another structure of this formula, one from the Materials Project in space group Fm-3m."]}, "run_times": {"this_property": ["Our DFT code, r²SCAN single point with density of states (4 atoms, 891 k-points, 5,376-point k-mesh for the density of states): 17 s on 4 vCPUs (AMD EPYC)."]}}